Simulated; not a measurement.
{"formula": "CaZrO3", "space_group": "R-3", "property": "lattice thermal conductivity", "of": {"temperature_K": 300}, "method": {"name": "the phonons' Boltzmann equation with three-phonon, four-phonon and isotope scattering, and wave-like tunnelling between branches, on forces from r²SCAN", "program": "The DFT code, phono3py 4.13 and FourPhonon 1.3, with our own scripts for the force constants", "known_error": "In our test of r²SCAN near 300 K on 44 crystals that are bonded in three dimensions, it lay typically 13% above single crystals' measured values and 50% above polycrystals', and one in ten was off by a factor of 2."}, "notes": ["The conductivity is a mean over directions, for the perfect lattice as it is at 0 K, whether or not that survives to this temperature.", "The force constants were fitted to the forces in 142 randomly displaced supercells, with Born charges found by perturbation theory with r²SCAN.", "The strongest bonds set the cubic forces' share, which says little of a loosely held atom.", "The carriers' medians are weighted by the heat that each mode carries, and that of the free path needn't be the product of the other two. These medians follow whichever modes still carry the heat, so more scattering can raise them.", "Branches are counted from the lowest at each wavevector.", "The phonons' mesh has 1,089 wavevectors, and a listed mode's share of the heat is that of all its equivalent wavevectors together. The modes nearest Γ also stand for the longer waves that the mesh misses, so their shares, and those of the lowest frequencies, depend on the mesh.", "Tunnelling between branches is in the conductivity, and is left out of the shares of the heat and of the medians.", "The crystal is taken as perfectly ordered, and any mixing of its elements on one kind of site, as in a solid solution, would usually lower the conductivity, and greatly if their masses differ widely.", "Wavevectors q are in the reciprocal axes of the conventional cell.", "The remaining notes are on the crystal's structure and ground state.", "The gap in r²SCAN is typically 20 to 30% too narrow, by our tests."], "values": {"conductivity_W_per_m_K": 10, "conductivity_by_axis_W_per_m_K": {"a": 11, "b": 11, "c": 8.3}, "isotopically_pure_conductivity_W_per_m_K": 10, "conductivity_in_100_nm_grains_W_per_m_K": 6.0, "conductivity_by_axis_within_one_100_nm_grain_W_per_m_K": {"a": 6.7, "b": 6.7, "c": 4.8}, "frequency_below_which_heat_is_carried_in_100_nm_grains_cm-1": {"50%": 96, "90%": 242}, "percent_of_heat_by_the_lowest_three_branches_in_100_nm_grains": 68, "lattice_thermal_diffusivity_mm2_per_s": 4.3, "isochoric_heat_capacity_MJ_per_m3_K": 2.39, "heat_carriers": {"median_free_path_nm": 66, "median_speed_km_per_s": 3.6, "median_lifetime_ps": 16, "percent_of_heat_capacity_that_carries_half_the_heat": 0.69}, "frequency_below_which_heat_is_carried_cm-1": {"50%": 69, "90%": 210}, "percent_of_heat_by_frequency_cm-1": {"0 to 50": 35, "50 to 100": 36, "100 to 150": 11, "150 to 200": 6, "200 to 250": 6, "250 to 300": 2, "over 300": 3}, "percent_of_heat_by_branch": {"1": 22, "2": 31, "3": 28, "4": 1, "5": 2, "6": 3, "7 to 30": 12}, "modes_that_carry_the_most_heat": [{"branch": 3, "at": "q = (1/11, 0, 0)", "equivalent_wavevectors": 6, "frequency_cm-1": 49, "speed_km_per_s": 7.7, "lifetime_ps": 58, "percent_of_heat": 9.3}, {"branch": 2, "at": "q = (1/11, 0, 1/3)", "equivalent_wavevectors": 6, "frequency_cm-1": 37, "speed_km_per_s": 3.8, "lifetime_ps": 100, "percent_of_heat": 3.9}, {"branch": 2, "at": "q = (1/11, 0, 0)", "equivalent_wavevectors": 6, "frequency_cm-1": 26, "speed_km_per_s": 4.2, "lifetime_ps": 72, "percent_of_heat": 3.4}, {"branch": 1, "at": "q = (0, 1/11, 1/3)", "equivalent_wavevectors": 6, "frequency_cm-1": 35, "speed_km_per_s": 4.0, "lifetime_ps": 75, "percent_of_heat": 3.3}, {"branch": 1, "at": "q = (1/11, 0, 0)", "equivalent_wavevectors": 6, "frequency_cm-1": 21, "speed_km_per_s": 3.4, "lifetime_ps": 86, "percent_of_heat": 2.8}, {"branch": 3, "at": "q = (0, 0, 1/3)", "equivalent_wavevectors": 2, "frequency_cm-1": 45, "speed_km_per_s": 6.0, "lifetime_ps": 54, "percent_of_heat": 2.5}, {"branch": 3, "at": "q = (1/11, 0, 1/3)", "equivalent_wavevectors": 6, "frequency_cm-1": 66, "speed_km_per_s": 6.8, "lifetime_ps": 18, "percent_of_heat": 2.2}, {"branch": 2, "at": "q = (0, 1/11, 1/3)", "equivalent_wavevectors": 6, "frequency_cm-1": 38, "speed_km_per_s": 4.0, "lifetime_ps": 50, "percent_of_heat": 2.1}], "heat_capacity_weighted_anharmonic_linewidth_percent_of_frequency": 1.8, "cubic_forces_at_classical_thermal_displacements_percent_of_harmonic": 14, "four_phonon_percent_of_heat_carrying_phonons_scattering": 4, "tunnelling_percent_of_conductivity": 3}, "measured": ["Measured on CaZrO3 (Pnma): thermal conductivity 4.6 W/(m K) (commercial dielectric ceramic grade)."], "structure": {"cell": {"a": 5.58, "c": 15.2}, "sites": [["Ca", "6c", 0, 0, 0.1387], ["Zr", "6c", 0, 0, 0.3514], ["O", "18f", 0.0214, 0.3903, 0.923]], "relaxed_in": "r²SCAN", "starting_structure": "a calculated one from the Open Quantum Materials Database"}, "ground_state": {"method": "r²SCAN", "program": "dft", "energy_above_hull_meV_per_atom": 17, "magnetic_order": "none"}, "notes_on_the_results": {"notes": ["The conductivity would be 4% higher without four-phonon scattering, and unchanged in the relaxation-time approximation.", "Our own correction for the longest sound waves, which phono3py's mesh samples poorly, gives 13% of the conductivity.", "The grains' walls are taken to scatter every phonon. The conductivity in grains includes 0.36 W/(m K) of tunnelling, which was calculated again with the walls' scattering added to the modes' widths. The values by axis within one grain include tunnelling.", "Tunnelling isn't calculated again for the mean values without four-phonon scattering and with one isotope of each element, but is held at 0.36 W/(m K).", "By the fitted force constants, the lowest optical mode at Γ is 162 cm⁻¹, moving the atoms mostly along c, with 83% of its kinetic energy on Zr and 16% on Ca; and the lowest mode of the waves that double the cell, at q = (1/2, 0, 1/2), is 85 cm⁻¹, moving the atoms mostly perpendicular to c, with 50% of its kinetic energy on Zr, 32% on O and 19% on Ca. A mode can be low because its atoms are heavy, so these shares needn't show which atom is held most loosely.", "A separate calculation of its harmonic spectrum, by frozen waves, found no imaginary mode at its own wavevectors.", "The remaining notes are on the crystal's structure and ground state.", "The crystal lies 17 meV per atom above another structure of this formula, a measured one (COD 1532747) in space group Pnma."]}, "run_times": {"this_property": ["Drawing of randomly displaced supercells: 3 s on 4 vCPUs (Intel Xeon).", "r²SCAN single point, 12 runs (50 atoms): from 7 s (2×2×2 k-mesh) to 12 s (12 k-points) on 16 vCPUs (AMD EPYC), summing to 1.8 min.", "r²SCAN single point, 134 runs: from 9 s (30 atoms, 2×2×2 k-mesh) to 26 s (40 atoms, 12 k-points) on 4 vCPUs (AMD EPYC), summing to 36 min.", "r²SCAN DFPT permittivity and Born charges with their ground state (10 atoms, 4×4×4 k-mesh, further k-points of its own for the field's response): 7 s on 16 vCPUs (AMD EPYC).", "phono3py and FourPhonon, phonon Boltzmann transport with three-phonon scattering and randomly sampled four-phonon processes, after a fit of force constants to given forces (10 atoms, 1,089 three-phonon q-points): 5.2 min on 16 vCPUs (AMD EPYC).", "Together these used 4.3 vCPU-hours."]}}